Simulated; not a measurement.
{"formula": "Sc4As3S", "space_group": "Cmmm", "property": "phonon-limited electrical resistivity", "method": {"name": "Harmonic phonons and their coupling to the electrons by linear response in r²SCAN, without spin–orbit coupling, and then the Boltzmann equation, whose result our own script scales to the converged plasma energy", "program": "dft", "known_error": "In our tests it gave 0.35 to 1.6 times the measured resistivities of 37 compounds, and typically 0.85 times."}, "notes": ["The mesh of phonons stands for a supercell 11 Å wide. The electrons' smearing of 0.4 eV, with which the phonons were calculated, can hide a weak charge-density wave. For the sums over the Fermi surface, the phonons and their coupling were interpolated onto a much denser mesh.", "The resistivity that is given without an axis is the inverse of the conductivity's mean over directions, the mean free path is a mean too, and the plasma energy a root mean square.", "In our tests on 20 superconductors, λ in r²SCAN was typically 1.5 times the value inferred from experiment."], "caution": "Some of these results are doubtful; see the notes after them.", "structure": {"cell": {"a": 7.663, "b": 10.818, "c": 3.827}, "sites": [["Sc", "4g", 0.2505, 0, 0], ["Sc", "4j", 0, 0.2499, 0.5], ["As", "2c", 0.5, 0, 0.5], ["As", "4e", 0.25, 0.25, 0], ["S", "2d", 0, 0, 0.5]], "relaxed_in": "r²SCAN", "starting_structure": "a calculated one from the Alexandria database"}, "values": {"resistivity_300K_microohm_cm": 17, "resistivity_by_axis_300K_microohm_cm": {"a": 17, "b": 16, "c": 17}, "resistivity_rise_300K_percent_per_K": 0.39, "resistivity_77K_microohm_cm": 1.6, "resistivity_of_8nm_wire_along_best_of_three_axes_300K_microohm_cm": 32, "current_weighted_mean_free_path_300K_nm": 14, "drude_lifetime_300K_fs": 19, "electronic_thermal_conductivity_by_wiedemann_franz_300K_W_per_m_K": 44, "plasma_energy_eV": 3.9, "plasma_energy_by_axis_eV": {"a": 3.9, "b": 3.9, "c": 3.9}, "root_mean_square_fermi_speed_1e6_m_per_s": 0.7, "states_of_both_spins_at_fermi_level_per_eV_per_atom": 0.24, "electron_phonon_coupling_lambda": 0.19, "transport_electron_phonon_coupling": 0.24, "phonon_energy_below_which_half_of_the_transport_coupling_lies_meV": 28, "phonon_energy_below_which_half_of_the_resistivity_at_77K_lies_meV": 22}, "ground_state": {"method": "r²SCAN", "program": "dft", "energy_above_hull_meV_per_atom": 3, "magnetic_order": "none"}, "notes_on_the_results": {"notes": ["In μΩ cm, the resistivity is 1207 times the transport coupling, λ_tr, over the square of the plasma energy in eV, times 0.92 for how fully 300 K excites the phonons, and times 0.97 for the rest: the current favours the states that scatter least, and the bands change within kT of the Fermi level. The rise with temperature and the value at 77 K are by Ziman's formula, which at 77 K lay 10 to 80% above the full Boltzmann equation in our tests.", "The wire is a square one along b, the best of three directions at right angles, whose walls scatter every electron diffusely. Wires in other directions may differ: in our two tests on cubic metals, they gave up to 7% more in NiAl, and about twice as much in ReO₃.", "The mean free path isn't scaled to the converged plasma energy, and its convergence with the mesh for the Fermi surface wasn't checked. With an eighth of the points on the mesh for the Fermi surface, the resistivity comes out 2% lower, and changes by up to 2% along single directions, and the wire's differs by 1%. The full mesh's density of states is within 3% of the converged one. The phonons' own mesh wasn't refined. At q = (0, 0, 0.5), q = (0, 1, 0.5) and q = (0.5, 0.5, 0.5) in the reciprocal axes of the cell that is given, where a distortion would double the primitive cell, the phonons are merely interpolated, so an instability there could be missed."]}, "run_times": {"this_property": ["r²SCAN single point, 2 runs (8 atoms): 7 s (54 k-points) and 12 s (600 k-points) on 4 vCPUs (Intel Xeon 6975P-C).", "r²SCAN relaxation (8 atoms, 240 k-points, 2 steps): 6 s on 4 vCPUs (Intel Xeon 6975P-C).", "r²SCAN DFPT electron–phonon coupling with its ground state, Boltzmann resistivity and Eliashberg equations (8 atoms, 324 k-points, 12-point q-mesh, 6,144-point fine k- and q-mesh): 14 min on 60 vCPUs (AMD EPYC).", "Together these used 14 vCPU-hours."]}}